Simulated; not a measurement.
{"formula": "Ta6V3Co3C2", "space_group": "Imm2", "property": "relaxed structure and formation energy", "method": {"name": "r²SCAN", "program": "dft", "known_error": "On magnetic metals in our tests, it missed measured formation enthalpies by 0.08 eV per atom and volumes by 2% on average. Its competing phases and elements may have used any of our builds. Put on one zero, their energies agreed within 0.13 meV per atom in nine of ten, but about one magnetic run in fifty ended in another state."}, "notes": ["A learned potential took the relaxation's first steps, and DFT finished it. No distortion of lower symmetry was looked for, except any that an order of spins or orbitals brings, so the crystal may be unstable against one.", "The values with spin–orbit coupling rest on a further run, with no atom moved and the spins started along c. All the others leave it out.", "The hull is built from a list of measured and predicted phases of these elements, in the same method. Most of those were relaxed by a learned potential and then loosely by DFT, which in a few left the potential's cell as it was.", "In our tests the cohesive energies of 22 transition metals missed by 0.4 eV per atom on average, and a compound carries its elements' errors in proportion.", "The states at the Fermi level are averaged over about 0.1 eV.", "A label such as Ta1 counts that element's sites, in the structure's order.", "Our list of phases has no other structure of this formula, so none was compared.", "The relaxed crystal is itself among the listed phases, one from the Materials Project.", "r²SCAN puts the magnetic metals Cr, Fe and Co too low in energy beside many of their compounds, so one that has been made can seem unstable, most of all where that element is among its competing phases. In our tests, the formation energies of CoSb, Co₂P, Zr₂Co, HfCo₂, FeGe, FeSi and Cr₃Si lay about 0.1 to 0.2 eV per atom above measured ones, but those of Pt's alloys with Cr or Fe (CrPt₃, FePt, FePt₃ and Fe₃Pt) lay about as far below.", "r²SCAN can give a metal moments that are too large, or that the real one lacks, and can choose the wrong order."], "values": {"formation_energy_eV_per_atom": -0.397, "energy_above_hull_meV_per_atom": 10, "cohesive_energy_eV_per_atom": 6.91, "band_gap_eV": 0.0, "states_at_fermi_level_per_eV_per_atom": 0.63, "unenhanced_sommerfeld_coefficient_mJ_per_K2_per_mol_of_atoms": 1.49, "density_g_per_cm3": 12.64, "volume_Å3_per_atom": 13.5, "magnetic_order": "ferromagnetic", "kind_of_order_is_decided_in_this_method": true, "net_moment_μB_per_formula_unit": 3.72, "formation_energy_with_spin_orbit_eV_per_atom": -0.403, "band_gap_with_spin_orbit_eV": 0.0, "states_at_fermi_level_with_spin_orbit_per_eV_per_atom": 0.63, "dimensions_of_bonding": 3, "is_polar": true, "nearest_neighbours_Å": {"Ta–C": 2.15, "V–Co": 2.39, "V–V": 2.51}, "neighbours": {"Ta1 and Ta4": "2 C at 2.15 to 2.16 Å (140 to 141° apart), 4 Co at 2.77 to 2.96 Å, 2 V at 2.91 Å and 8 Ta at 3.03 to 3.09 Å", "Ta2 and Ta3": "2 C at 2.18 to 2.19 Å (137° apart), 4 V at 2.77 to 2.95 Å, 2 Co at 2.79 to 2.90 Å and 8 Ta at 3.01 to 3.13 Å", "Ta5 and Ta6": "2 C at 2.16 to 2.17 Å (139° apart), 3 Co at 2.76 to 2.94 Å, 3 V at 2.78 to 2.96 Å and 8 Ta at 3.01 to 3.13 Å", "V1": "4 Co (2 at 2.40, 1 at 2.43 and 1 at 2.53 Å), 2 V at 2.54 Å and 6 Ta (1 at 2.91, 4 at 2.93 and 1 at 2.94 Å) [icosahedron]", "V2": "5 Co (1 at 2.39, 2 at 2.44 and 2 at 2.48 Å), 1 V at 2.51 Å and 6 Ta (3 at 2.91, 1 at 2.95 and 2 at 2.96 Å) [icosahedron]", "V3": "4 V (1 at 2.51, 2 at 2.54 and 1 at 2.60 Å), 2 Co at 2.60 Å and 6 Ta at 2.77 to 2.92 Å [icosahedron]", "Co1": "3 V (1 at 2.43 and 2 at 2.44 Å), 3 Co at 2.57 Å and 6 Ta at 2.78 to 2.94 Å [icosahedron]", "Co2": "5 V (2 at 2.48, 1 at 2.53 and 2 at 2.60 Å), 1 Co at 2.61 Å and 6 Ta (2 at 2.76, 1 at 2.77 and 3 at 2.94 Å) [icosahedron]", "Co3": "3 V (1 at 2.39 and 2 at 2.40 Å), 3 Co (2 at 2.57 and 1 at 2.58 Å) and 6 Ta at 2.77 to 2.96 Å [icosahedron]", "C1 and C2": "6 Ta at 2.15 to 2.19 Å [CTa₆ octahedron]"}, "lowest_mixture_of_other_formulas": [{"formula": "Ta2C", "space_group": "P-3m1", "share_of_atoms": 0.429, "formation_energy_eV_per_atom": -0.698, "structure_is_from": "the Materials Project"}, {"formula": "TaVCo2", "space_group": "Fm-3m", "share_of_atoms": 0.381, "formation_energy_eV_per_atom": -0.193, "structure_is_from": "our own calculations"}, {"formula": "Ta4V7Co", "space_group": "C2", "share_of_atoms": 0.143, "formation_energy_eV_per_atom": -0.183, "structure_is_from": "our own calculations"}, {"formula": "V3Co", "space_group": "Pm-3n", "share_of_atoms": 0.048, "formation_energy_eV_per_atom": -0.16, "structure_is_from": "the Materials Project"}], "energy_above_that_mixture_meV_per_atom": 10}, "structure": {"cell": {"a": 8.116, "b": 8.115, "c": 11.483}, "sites": [["Ta", "2a", 0, 0, 0], ["Ta", "2a", 0, 0, 0.3829], ["Ta", "2b", 0, 0.5, 0.1337], ["Ta", "2b", 0, 0.5, 0.7512], ["Ta", "8e", 0.1905, 0.191, 0.1897], ["Ta", "8e", 0.1913, 0.3093, 0.9391], ["V", "4c", 0.2405, 0, 0.8125], ["V", "4d", 0, 0.2493, 0.5698], ["V", "4d", 0, 0.3401, 0.3608], ["Co", "4c", 0.1584, 0, 0.6094], ["Co", "4c", 0.3395, 0, 0.0214], ["Co", "4d", 0, 0.1591, 0.7679], ["C", "4c", 0.2496, 0, 0.3139], ["C", "4d", 0, 0.2485, 0.0645]], "relaxed_in": "r²SCAN", "before_relaxation": {"source": "a calculated one from the Materials Project", "space_group": "Imm2", "cell": {"a": 8.131, "b": 8.157, "c": 11.533}, "sites": [["Ta", "2a", 0, 0, 0], ["Ta", "2a", 0, 0, 0.384], ["Ta", "2b", 0, 0.5, 0.1348], ["Ta", "2b", 0, 0.5, 0.7497], ["Ta", "8e", 0.1901, 0.1916, 0.1916], ["Ta", "8e", 0.1925, 0.3085, 0.9406], ["V", "4c", 0.2419, 0, 0.8142], ["V", "4d", 0, 0.2494, 0.5706], ["V", "4d", 0, 0.3391, 0.3619], ["Co", "4c", 0.1579, 0, 0.6113], ["Co", "4c", 0.3411, 0, 0.0221], ["Co", "4d", 0, 0.1566, 0.7686], ["C", "4c", 0.2507, 0, 0.3152], ["C", "4d", 0, 0.248, 0.0658]]}}, "notes_on_the_results": {"notes": ["The formation energy is relative to bcc Ta, bcc V, ferromagnetic fcc Co (lower in r²SCAN than its usual form) and graphite."]}, "run_times": {"relaxation_and_ground_state": ["The learned potential PET-OMat, first guess at the structure, which DFT may not use (28 atoms): 8 s on 4 vCPUs (AMD EPYC).", "r²SCAN single point (28 atoms, 3×3×3 k-mesh, spin-polarised): 2.5 min on 4 vCPUs (Intel Xeon).", "r²SCAN single point, 30 runs: from 28 s (28 atoms, 5×5×5 k-mesh, light settings) to 18 min (112 atoms, 96 k-points, spin-polarised) on 16 vCPUs, summing to 2.2 h.", "r²SCAN relaxation, 4 runs (spin-polarised): from 2.5 min (28 atoms, 5×5×5 k-mesh, 5 steps) to 8.1 min (112 atoms, 36 k-points, 4 steps) on 16 vCPUs, summing to 22 min.", "r²SCAN single point with band energies (28 atoms, 384 k-points, bands at 95 k-points, spin-polarised): 3.6 min on 16 vCPUs (Intel Xeon).", "r²SCAN single point with density of states (28 atoms, 48 k-points, 384-point k-mesh for the density of states, spin-polarised): 83 s on 16 vCPUs (Intel Xeon).", "r²SCAN+SOC single point with density of states (28 atoms, 48 k-points, 384-point k-mesh for the density of states): 4.3 min on 16 vCPUs (Intel Xeon).", "Together these used 43 vCPU-hours."]}}